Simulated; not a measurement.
{"formula": "Fr2CeAg2Te4", "space_group": "C2/m", "property": "band gap", "method": {"name": "HSE06, without phonons or spin–orbit coupling, but for the values that name the coupling", "program": "dft", "known_error": "In our three tests on gaps that end in an empty f level, HSE06 without spin–orbit coupling lay 0 to 1.1 eV above the measured optical gap."}, "notes": ["HSE06's band edges were sought on its k-mesh, at points where the ground state's bands lie at or near their edges, and where its own levels pointed to a narrower gap. So a place that symmetry doesn't fix is usually taken from those bands, and is only rough.", "The change that spin–orbit coupling makes to the gap is from HSE06 made self-consistent with it.", "Coordinates of k are in the reciprocal axes of the conventional cell.", "The remaining notes are on the crystal's structure and ground state.", "Nearly all the compounds of Fr from which the hull is built are copies of like elements' compounds, so a missing competing phase is likelier than usual.", "r²SCAN leaves the 4f electron of trivalent Ce at the Fermi level, which can make an insulator a metal. A partly filled 4f shell has several states in r²SCAN, and a calculation can end in one that is up to 0.1 eV per atom above the lowest.", "The ground state's two gaps alone don't show whether spin–orbit coupling has inverted the bands."], "caution": "The crystal's structure or ground state is in some doubt; see the notes after the results.", "values": {"band_gap_eV": 0.75, "gap_type": "indirect", "valence_top_at": "zone-boundary point k = (0, 0, 0.5)", "conduction_bottom_at": "near k = (0, 0.5, 0)", "least_direct_gap_eV": 1.06, "least_direct_gap_at": "zone-boundary point k = (0, 0, 0.5)", "band_gap_with_spin_orbit_eV": 0.63, "least_direct_gap_with_spin_orbit_eV": 0.9}, "structure": {"cell": {"a": 16.531, "b": 4.569, "c": 9.057, "beta": 108.02}, "sites": [["Fr", "4i", 0.136, 0, 0.5668], ["Ag", "4i", 0.3193, 0, 0.0164], ["Ce", "2a", 0, 0, 0], ["Te", "4i", 0.1922, 0, 0.1751], ["Te", "4i", 0.4855, 0, 0.2258]], "relaxed_in": "r²SCAN+rVV10", "starting_structure": "a guess, made by putting other elements into another crystal's structure, with its cell estimated from like compounds, by learned potentials and a fit to DFT's volumes"}, "ground_state": {"method": "r²SCAN+rVV10", "program": "dft", "energy_above_hull_meV_per_atom": 0, "band_gap_eV": 0.23, "band_gap_with_spin_orbit_eV": 0.13, "magnetic_order": "none"}, "notes_on_the_results": {"notes": ["The remaining notes are on the crystal's structure and ground state.", "Its Ce comes out tetravalent, with no moment, which is doubtful in a compound without N, O, F or Cl: in our tests Ce was trivalent in all 30 such compounds that had a gap and a measured structure, though most of their formulas ask for that. So the real crystal, if it exists, may have moments on Ce, and then a narrower gap or none, whatever the method's usual error."]}, "run_times": {"this_property": ["HSE06 single point with band energies, 2 runs (9 atoms): 4.3 min (30 k-points, bands at 6 k-points) and 12 min (60 k-points, bands at 5 k-points) on 32 vCPUs (Intel Xeon).", "HSE06 single point with band energies (9 atoms, 16 k-points, bands at 4 k-points): 2.1 min on 16 vCPUs (Intel Xeon).", "HSE06 single point, 3 runs (9 atoms): from 2.1 min (30 k-points) to 3.9 min (60 k-points) on 16 vCPUs, summing to 8.2 min.", "HSE06+SOC single point with band energies, 4 runs (9 atoms, 30 k-points): from 14 min (bands at 1 k-point) to 64 min (bands at 10 k-points) on 32 vCPUs (Intel Xeon), summing to 2.5 h.", "Together these used 92 vCPU-hours."]}}